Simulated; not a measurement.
{"formula": "DyPd2Si2", "space_group": "I4/mmm", "property": "electric field gradients and quadrupole couplings", "method": {"name": "r²SCAN", "program": "our DFT code", "known_error": "In our tests on 74 crystals, 83 quadrupole couplings of various elements lay typically 10% from the measured ones, and within 25% four times in five, though small ones can be far off."}, "notes": ["The gradients are for atoms at rest. Vzz is the tensor's principal value of largest size. A coupling is the size of eQVzz/h, for the isotope's tabulated quadrupole moment Q (Stone, IAEA, INDC(NDS)-0833, 2021).", "The gradient at Pd is what is left of large parts that cancel. In our repeats of gradients over 0.3 × 10²¹ V/m² that passed our other checks, our DFT code's and VASP's sizes differed by over a quarter at 3 of 36 sites of Pd and 12 of 55 of Pt.", "In our tests on five metals of lanthanides with 4f in the core, each relaxed in both codes, our DFT code's and VASP's gradients at atoms other than the lanthanide and Pt differed by up to a quarter, and small ones and their asymmetries by more.", "Any hyperfine field from the 4f moments of Dy is left out.", "The remaining notes are on the crystal's structure and ground state.", "Dy is calculated as trivalent, with its 4f electrons held in the core, so their moment and levels are left out. Its PAW file is pslibrary's, regenerated with an added f projector that was set by agreement with VASP."], "caution": "Some of these results are doubtful; see the notes after them.", "values": {"sites": {"Dy": {"Vzz_1e21_V_per_m2": null}, "Pd": {"Vzz_1e21_V_per_m2": 1.12, "asymmetry": 0.0, "Vzz_axis": "along c", "isotope": "105Pd", "quadrupole_coupling_size_MHz": 17.9, "highest_NQR_line_MHz": 5.38}, "Si": {"Vzz_1e21_V_per_m2": 0.62, "asymmetry": 0.0}}}, "structure": {"cell": {"a": 4.129, "c": 9.902}, "sites": [["Dy", "2a", 0, 0, 0], ["Pd", "4d", 0, 0.5, 0.25], ["Si", "4e", 0, 0, 0.3831]], "relaxed_in": "r²SCAN", "starting_structure": "a calculated one from the Materials Project"}, "ground_state": {"method": "r²SCAN", "program": "our DFT code", "energy_above_hull_meV_per_atom": 0, "magnetic_order_without_4f_moments": "none"}, "notes_on_the_results": {"notes": ["In 10²¹ V/m², Vzz comes out as −0.35 (asymmetry 0.00) at Dy. That isn't given as a value, since the 4f electrons are frozen as a round shell, which leaves out their own gradient.", "By Löwdin's projections, Pd's d orbitals hold 9.28 electrons, and dxy + dx²−y² − (dxz + dyz)/2 − dz² is +0.01, with z along the axis of Vzz. These counts move charge from anions to cations, so they compare only between sites with like neighbours, and to about 0.03 electron. A positive imbalance makes Vzz more positive, but uneven p orbitals, which aren't counted, often outweigh it.", "At Si, a coarser mesh of k-points may change the gradient by up to a quarter, or by 0.04 × 10²¹ V/m² where it is small.", "The remaining notes are on the crystal's structure and ground state.", "Learned potentials relaxed some other structures of this formula and put them higher, and DFT didn't calculate them, so one may still be lower."]}, "run_times": {"this_property": ["Our DFT code, r²SCAN single point with electric field gradients, 2 runs (5 atoms): 12 s (2,304 k-points) and 27 s (4,800 k-points) on 4 vCPUs (AMD EPYC).", "Our DFT code, r²SCAN single point (5 atoms, 1,125 k-points): 12 s on 4 vCPUs (AMD EPYC).", "Together these used 3.4 vCPU-minutes."]}}